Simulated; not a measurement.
{"formula": "Sc5SiTe4", "space_group": "I4/m", "property": "band gap", "method": {"name": "HSE06, without phonons or spin–orbit coupling", "program": "dft", "known_error": "In our tests HSE06 left no gap in two magnets that are measured to have one of about 1 eV or more."}, "notes": ["The calculation keeps the crystal's symmetry, so it could miss a gap that needs orbitals or charges to order, or atoms to pair."], "caution": "The crystal's structure or ground state is in some doubt; see the notes after the results.", "values": {"band_gap_eV": 0.0, "sizes_of_the_largest_moments_within_atomic_spheres_μB": {"Sc": 0.12}}, "structure": {"cell": {"a": 9.244, "c": 5.775}, "sites": [["Sc", "2a", 0, 0, 0], ["Sc", "8h", 0.2337, 0.408, 0], ["Si", "2b", 0, 0, 0.5], ["Te", "8h", 0.0932, 0.6948, 0]], "relaxed_in": "r²SCAN", "starting_structure": "a calculated one from the Alexandria database"}, "ground_state": {"method": "r²SCAN", "program": "dft", "energy_above_hull_meV_per_atom": 23, "band_gap_eV": 0.0, "band_gap_with_spin_orbit_eV": 0.0, "magnetic_order": "ferromagnetic", "kind_of_order_is_decided_in_this_method": false}, "notes_on_the_results": {"notes": ["Neither spin has a gap at the Fermi level in HSE06.", "The remaining notes are on the crystal's structure and ground state.", "The magnetic order is undecided, since the lowest states are too close to rank with confidence. DFT often gives a metal weak moments that the real one lacks, so this one's may not be real."]}, "run_times": {"this_property": ["HSE06 single point with band energies (10 atoms, 81 k-points, bands at 9 k-points, spin-polarised): 8.6 min on 16 vCPUs (AMD EPYC)."]}}